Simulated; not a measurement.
{"formula": "CoGa2TeO8", "space_group": "Cmmm", "property": "magnetic ground state among collinear orders", "method": {"name": "r²SCAN+U (U = 2.3 eV on Co)", "program": "dft", "known_error": "On oxides and halides with a U in our tests, it told rightly whether a magnet has a net moment or is an antiferromagnet in 158 of 184, missed measured ordered moments by 0.3 μB on average, and gave an order to 10 of 11 that really have none. Its competing phases and elements may have used one too. Put on one zero, their energies agreed within 0.13 meV per atom in nine of ten, but about one magnetic run in fifty ended in another state."}, "notes": ["The moments are spins alone, and a site's is that within a sphere whose radius is about 0.4 of its atom's shortest bond.", "A label such as O1 counts that element's sites, in the structure's order.", "The values with spin–orbit coupling rest on a further run, with no atom moved and the spins started along c. All the others leave it out.", "In our tests on oxides, the gap in r²SCAN with a U missed measured ones by 0.5 eV on average, and was about as often too wide as too narrow."], "caution": "Some of these results are doubtful; see the notes after them.", "structure": {"cell": {"a": 6.236, "b": 6.533, "c": 5.905}, "sites": [["Co", "2a", 0, 0, 0], ["Ga", "4l", 0, 0.5, 0.2408], ["Te", "2d", 0, 0, 0.5], ["O", "4g", 0.2942, 0, 0], ["O", "4h", 0.3064, 0, 0.5], ["O", "8n", 0, 0.1882, 0.2475]], "relaxed_in": "r²SCAN+U (U = 2.3 eV on Co)", "starting_structure": "a guess, made by putting other elements into a known structure and scaling its cell"}, "values": {"magnetic_order": "antiferromagnetic", "kind_of_order_is_decided_in_this_method": true, "net_moment_μB_per_formula_unit": 0.0, "site_moments_μB": {"Co": [0.81, -0.81], "O1": [0.1, -0.1]}, "with_spin_orbit": {"sizes_of_spin_moments_μB": {"Co": 0.81}}, "without_it_on_the_same_k_points": {"sizes_of_spin_moments_μB": {"Co": 0.81}}, "list_of_orders": [{"order": "the ground state's order (spins opposed in half of the Co–Co pairs at 4.52 Å and all at 5.91 Å)", "energy_meV_per_magnetic_atom": -3.6}, {"order": "spins opposed in half of the Co–Co pairs at 4.52 Å and none at 5.91 Å", "energy_meV_per_magnetic_atom": -3.6}, {"order": "spins opposed in all of the Co–Co pairs at 4.52 Å and none at 5.91 Å", "energy_meV_per_magnetic_atom": -3.5}, {"order": "spins opposed in all of the Co–Co pairs at 4.52 Å and all at 5.91 Å", "energy_meV_per_magnetic_atom": -3.4}, {"order": "parallel spins", "energy_meV_per_magnetic_atom": 0}]}, "ground_state": {"method": "r²SCAN+U", "program": "dft", "energy_above_hull_meV_per_atom": 73}, "notes_on_the_results": {"notes": ["By their coarse meshes of k-points, the list's energies can be several meV off.", "Spins are opposed in half of the Co–Co pairs at 4.52 Å and in all at 5.91 Å. The spins form alternating (111) layers, 3.6 Å apart.", "This is the lowest state found from 11 collinear starts. The list's distances and energies, per Co, are from rougher runs with fewer k-points, on the structure relaxed from parallel spins. With the full k-points, and relaxed only where that promised a gain, this state lies 3.5 meV per Co below parallel spins. Relaxing this order promised next to no gain, so its structure is the one to which the parallel start relaxed. The list leaves out further states, from −0.3 up.", "The electrons with a U may settle in several states, and this is the lowest that a search found in this cell. A run that starts from free atoms' orbitals, with high parallel spins, ends instead in a metal with moments of 2.5 μB. That lies 46 meV per atom above the lowest state that a search of the orbitals finds, with both on a starting guess that a learned potential had relaxed and DFT hadn't."]}}